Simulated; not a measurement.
{"formula": "ScMn4Ga8", "space_group": "I4/mmm", "property": "a calculation that gave no result", "of": {"calculation": "magnetocrystalline anisotropy", "settings": {"functional": "r2SCAN", "self-consistent": false}}, "method": {"name": "magnetocrystalline anisotropy, for the crystal as relaxed in r²SCAN", "program": "dft"}, "notes": ["The remaining notes are on the crystal's structure and ground state.", "r²SCAN can give a metal moments that are too large, or that the real one lacks, and can choose the wrong order."], "caution": "The crystal's structure or ground state is in some doubt; see the notes after the results.", "structure": {"cell": {"a": 8.694, "c": 5.2}, "sites": [["Sc", "2a", 0, 0, 0], ["Mn", "8f", 0.25, 0.25, 0.25], ["Ga", "8i", 0.3276, 0, 0], ["Ga", "8j", 0.271, 0.5, 0]], "relaxed_in": "r²SCAN", "starting_structure": "a calculated one from the Alexandria database"}, "ground_state": {"method": "r²SCAN", "program": "dft", "energy_above_hull_meV_per_atom": 58, "magnetic_order": "ferromagnetic", "kind_of_order_is_decided_in_this_method": false}, "notes_on_the_results": {"notes": ["The anisotropy is not settled, since the spins' response to spin–orbit coupling comes out unstable. An unstable response may be the method's fault, or the calculated collinear order may be no minimum.", "The remaining notes are on the crystal's structure and ground state.", "The magnetic order is undecided, since the lowest states are too close to rank with confidence."]}, "run_times": {"this_calculation": ["r²SCAN single point with force-theorem magnetic anisotropy, stopped by an error, 3 runs (13 atoms, 7×7×7 k-mesh, spin-polarised): 32 to 96 s each on 16 vCPUs, summing to 3.0 min."]}}